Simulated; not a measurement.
{"step": "CH3CHCHC* → CH3CCHC* + H*", "face": "Rh(111)", "about": "Part of a network of reactions for the thermal atomic layer deposition of Rh on itself. The slab was cut from the crystal at rev-vdW-DF2's lattice (a = 3.811 Å), and is 6.6 Å thick, with its lowest 50% of atoms held. In rev-vdW-DF2's tests of this slab with Cl, CO and an adatom, a finer k-mesh than the energies' moved an energy of adsorption by up to 0.01 eV (0.6%), a wider cell (where the site was the same) by 0.04 eV (2.1%), and more held layers by 0.06 eV (3.0%), where the percentages are of those energies' mean size. The clean slab has no moment in rev-vdW-DF2, but r²SCAN+rVV10 has a magnetic state that is 3 meV an atom lower, which isn't used.", "method": "Plane-wave PAW DFT in our DFT code. rev-vdW-DF2 made the structures and vibrations, from starts that learned potentials proposed, and r²SCAN+rVV10, optB88-vdW and RPBE are single points on those structures. optB88-vdW is close kin to rev-vdW-DF2, so their agreement shows little, and RPBE has no dispersion, so it binds large fragments too weakly. A star marks what is adsorbed. Each fragment is alone in its cell on a clean face, where a film that grows is crowded and rough. Energies are electronic, with no zero-point energy unless they say so. The slab is Rh64, with its lowest 32 atoms held, in a cell of 1.01 nm² by 25 Å, with a dipole correction. Its k-mesh is 2×2 shifted for structures and 3×3 shifted for energies, which are extrapolated from a Gaussian smearing of 0.2 eV. Each energy had a search for lower electronic states. rev-vdW-DF2's also tested for a magnet, and the other methods have spin only where it found one. Wavenumbers are with the slab held still, so by the reduced mass the stretch of a bond to one of its atoms is too low, by up to about half where that atom is much the lighter. Reactants and products are each at their lowest found, and apart, from runs that aren't among those timed here. Atoms count as bonded within 1.22 times the sum of their covalent radii plus 0.1 Å, and hollows of different stacking aren't told apart.", "search": "The learned potential PET-MAD began 18 scans and 40 guesses with the bonds half made, and refined the lowest, which it also tried at 24 other places. Another learned potential climbed from 32 copies of the lowest tops. DFT tried 4 of the lowest paths, and a lower one may exist. Moves between sites and conformers are taken to be faster than the step. One calculator jumped between all these structures, which is the likely cause of any warning on its trajectory's energy.", "known_errors": ["Against 15 barriers of small molecules on Ru, Rh, Ir and NiAl, derived from measurements (three are those of functionals that match molecular beams, one of them RPBE), the mean absolute error was 0.41 eV (46% of the mean size) in rev-vdW-DF2, 0.50 (55%) in r²SCAN+rVV10, 0.35 (39%) in optB88-vdW and 0.16 (18%) in RPBE. On average rev-vdW-DF2 put the 7 from the gas 0.56 eV (77%) too low, the 5 splittings on the surface 0.29 eV (31%) too low and the 3 recombinations 0.28 eV (22%) too high. In rev-vdW-DF2, 29 differences between them of over 0.2 eV (0.87 on average) were 58% off, and 86% had the right sign. So rev-vdW-DF2 missed our pass mark (0.2 eV and 25%, with differences under 50% off and 85% right in sign). RPBE met it. Trends between faces are barely tested. No measured case had a halogen, a precursor or a large ligand, or was on Mo or a silicide.", "A random 162 steps were searched again on PET-MAD alone, about three times as hard and from another seed. In rev-vdW-DF2 its top was over 0.1 eV lower (about 14% of a typical barrier) in 24, and that much higher in 11. Only 10 of the lower ones were converged saddles that lead to the products, and those were at most 0.5 eV lower.", "As a test of the program alone, VASP made r²SCAN+rVV10 single points on the same structures for 1099 steps of smaller fragments without spin. Its barriers differed from our DFT code's by a mean 0.004 eV (0.6% of their mean size), and by at most 0.03."], "outcome": "The top is a saddle that was converged on DFT's forces, with a negative curvature along its mode. DFT relaxations from its two sides gave the structures before and after it. Those could stop at 0.05 eV/Å, so either may be a shelf and no true minimum.", "top_above_the_reactants_eV": {"rev-vdW-DF2": 0.57, "r²SCAN+rVV10": 0.5, "optB88-vdW": 0.67, "RPBE": 0.69, "range": "0.19 eV, 31% of their mean size (0.17 eV without RPBE)"}, "reaction_energy_eV": {"rev-vdW-DF2": 0.01, "r²SCAN+rVV10": -0.1, "optB88-vdW": 0.11, "RPBE": 0.14, "range": "0.24 eV, of values near zero (0.21 eV without RPBE)", "signs": "differ"}, "rates": {"about": "By transition-state theory, at kT/h over the highest in free energy of the top and the two sides, with no tunnelling, diffusion or count of equivalent paths. Where two fragments meet, a constant is per site, and is to be multiplied by both coverages. The adsorbate's atoms vibrate harmonically on a rigid slab, with imaginary modes and those under 50 cm⁻¹ raised to that, which understates the entropy of what is loosely bound.", "°C": [200, 300, 400], "forward": {"rev-vdW-DF2_zero_point_change_to_the_top_eV": -0.14, "rev-vdW-DF2_prefactor_over_the_top_at_300_°C_per_s": "1.4e+13", "log10_rate_constant_per_s": {"rev-vdW-DF2": [8.6, 9.4, 10.0], "r²SCAN+rVV10": [9.2, 10.0, 10.5], "optB88-vdW": [7.4, 8.5, 9.2], "RPBE": [7.2, 8.3, 9.1], "range": [2.0, 1.7, 1.4], "range_without_RPBE": [1.8, 1.5, 1.3]}}, "backward": {"rev-vdW-DF2_zero_point_change_to_the_top_eV": 0.0, "rev-vdW-DF2_prefactor_over_the_top_at_300_°C_per_s": "9.0e+12", "log10_rate_constant_per_s": {"rev-vdW-DF2": [7.0, 8.1, 8.8], "r²SCAN+rVV10": [6.5, 7.6, 8.5], "optB88-vdW": [6.9, 8.0, 8.8], "RPBE": [7.0, 8.1, 8.8], "range": [0.5, 0.5, 0.3], "range_without_RPBE": [0.5, 0.5, 0.3]}}}, "in_rev-vdW-DF2": {"apart": {"CH3CHCHC*": "C to 3 Rh; C to 1 Rh (×2)", "CH3CCHC*": "C to 3 Rh; C to 1 Rh; C to 2 Rh", "H*": "H to 3 Rh"}, "along_the_path": {"before": {"eV_against_the_top_on_the_structures_mesh": -0.47, "parting_C4–H5_Å": 1.1, "bonded": "C to 3 Rh; C to 1 Rh (×2)"}, "top": {"eV_against_the_top_on_the_structures_mesh": 0.0, "parting_C4–H5_Å": 1.55, "bonded": "C to 3 Rh; C to 1 Rh; C to 2 Rh; H to 1 Rh"}, "after": {"eV_against_the_top_on_the_structures_mesh": -0.59, "parting_C4–H5_Å": 2.88, "bonded": "C to 3 Rh; C to 1 Rh; C to 2 Rh; H to 3 Rh"}}, "at_the_top": {"bonds_to_the_slab_Å": {"C1–Rh(s)": [1.93, 1.95, 2.09], "C2–Rh(s)": [2.2], "C4–Rh(s)": [2.08, 2.32], "H5–Rh(s)": [1.63]}, "own_bonds_Å": {"C1–C2": 1.43, "C2–H3": 1.1, "C2–C4": 1.43, "C4–C6": 1.51, "C6–H7": 1.1, "C6–H8": 1.1, "C6–H9": 1.1}, "bader_charge_e": -0.36, "bader_charges_e": {"C1": -0.33, "C2": -0.05, "H3": 0.07, "C4": -0.16, "H5": 0.01, "C6": 0.02, "H7": 0.03, "H8": 0.03, "H9": 0.02}, "work_function_eV": {"clean": 5.43, "with_it": 4.68}, "d_band_centre_of_the_bonded_atoms_when_clean_eV": -1.77, "largest_move_of_a_slab_atom_Å": 0.23, "wavenumbers_cm-1": "788i 77 124 181 255 272 410 418 461 509 527 627 821 930 976 1035 1147 1205 1316 1342 1399 1415 1848 2913 2964 2997 3022", "structure_Å": "C1 0.00 0.00 1.20; C2 -0.77 -0.75 2.14; H3 -1.29 -0.27 2.98; C4 -0.97 -2.15 1.87; H5 0.38 -2.89 1.75; C6 -1.82 -2.91 2.87; H7 -2.28 -3.81 2.45; H8 -1.18 -3.24 3.70; H9 -2.61 -2.26 3.28; Rh(s) -1.60 -0.78 0.11; Rh(s) 1.30 -0.79 0.01; Rh(s) -0.15 1.62 0.11; Rh(s) -0.15 -3.10 0.23"}}, "run_times": ["a search for a fragment's poses with the learned potential PET-MAD (73 atoms): 175 s on 16 vCPUs (AMD EPYC).", "a search for a step's saddles with the learned potential PET-MAD (73 atoms): 394 s on 16 vCPUs (AMD EPYC).", "rev-vdW-DF2 search for a saddle and its ends in our DFT code, with the learned potential PET-MAD choosing the steps, 2 runs (73 atoms): 347 to 787 s each on 16 vCPUs (AMD EPYC).", "rev-vdW-DF2 relaxation of a slab in our DFT code (64 atoms): 27 s on 16 vCPUs (AMD EPYC).", "rev-vdW-DF2 single point on a slab in our DFT code, with a search for lower electronic states, 3 runs (64 to 73 atoms): 18 to 843 s each on 16 vCPUs (AMD EPYC, Intel Xeon).", "r²SCAN+rVV10 single point on a slab in our DFT code, with a search for lower electronic states, 2 runs (64 to 73 atoms): 101 to 131 s each on 16 vCPUs (AMD EPYC).", "optB88-vdW single point on a slab in our DFT code, with a search for lower electronic states, 2 runs (64 to 73 atoms): 40 to 52 s each on 16 vCPUs (AMD EPYC).", "RPBE single point on a slab in our DFT code, with a search for lower electronic states, 2 runs (64 to 73 atoms): 29 to 43 s each on 16 vCPUs (AMD EPYC).", "searches for saddles and their ends with a learned potential, and not DFT (73 atoms): 15 s on one shared H100.", "rev-vdW-DF2 force constants of an adsorbate by finite differences in our DFT code, 2 runs (73 atoms): 325 to 435 s each on 16 vCPUs (AMD EPYC)."]}